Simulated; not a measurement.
{"series": "Interstitial S at the dislocations of Pt", "what_changes": "the dislocation", "about": "These values are gathered from the members' own records, and the series may have further members that aren't given here. A pair of members is compared in the methods that have both. The methods disagree on it if two put it in opposite orders, each by more than any stated margin, and it's otherwise too close to tell if one is within that margin. Signs are counted likewise. A percentage is null where the mean size is within the margin. Agreement between methods doesn't show that they're right.", "quantities": [{"quantity": "the binding energy at the best place found, in eV (positive for attraction)", "methods_and_checks": ["Plane-wave PAW DFT, on periodic arrays of dislocations 1 to 4 nm apart. PBEsol relaxed the structures, or RPBE those of Fe, Co and Ni, and the other methods are single points. This kind of calculation narrowly missed its check against measurements. r²SCAN gave 9 of 13 bindings within a factor of 1.5 (median error 18%), while H in Al, N in Fe, O in Ta and Ag in Al were 36 to 70% too weak. Differences between like cases had 13 of 16 signs right, but a median error of 53%, where 50% was allowed. That covers only the hosts Al, Fe, Ni, Cu, Ag, Ta and W."], "members": [{"member": "1/2⟨110⟩ edge dislocation"}, {"member": "1/2⟨110⟩ 60° dislocation", "RPBE": 3.0}]}]}